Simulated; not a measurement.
{"material": "amorphous SiO₂/largely crystalline HfO₂ with an oxide layer of 75% Pm and 25% Pb", "family": "dipole layers between amorphous silica and largely crystalline hafnia", "design": {"dopant": "Pm", "codopant": "Pb", "share": 25}, "added_cations_1e14_per_cm2": {"Pb": 1.81, "Pm": 5.44}, "method": "Learned potentials made this structure. NEP89 quenched the two films, and PET-MAD relaxed them, and then, with every mass set to 25 u, melted the middle of the stack at 5000 K, held it at 3200 K for 4.5 ps, cooled it to 1400 K in 9 ps and then to 100 K, and relaxed it. r²SCAN in our DFT code at 500 eV (PAW, Γ point, dipole correction) then relaxed it for up to 12 steps, towards 0.12 eV/Å. Atoms tagged 0 stayed where the potentials put them, and those tagged 2 moved as one body. The undoped stacks' and crystalline oxides' values were calculated beforehand in our DFT code, with the same PAW files. A threshold shift is the vacuum step of a blank, which is the same stack with a layer of HfO₂, less this stack's. The learned potential is poor for open 4f shells, so it melted La in place of Pm, and only the DFT relaxation tells the two apart. There Pm is trivalent, with its 4f electrons held in the core, so their levels are left out of the gap.", "check_against_measurements": "This method missed its check: for six elements, differences between mean shifts were 0.32 V off, where 0.25 was allowed and predicting no change gives 0.44. That supports a large change's direction, and not its size. The other quantities are unchecked. No measured shift was compared for Pb. No measured shift was compared for Pm.", "limits": "There is no silicon channel, gate metal or fixed charge, and the layer was put at the interface by hand. The potentials have no explicit long-range electrostatics. PET-MAD's energies favour large dipoles more than r²SCAN's do, so it probably exaggerates differences between layers. The slab's free faces can set its gap. The melt's height is fixed by an assumed volume for each oxide, which the added thickness mostly repeats.", "note": "This is one small glass. Its step scatters from glass to glass by 0.6 to 1.2 V, depending on the layer, so only the mean of many is a prediction. A state's shares are as our DFT code divides it among the atoms, and another division would give other shares.", "caution": "Some of these results are doubtful; see the notes after them.", "zero_of_the_shifts": "The blank only adds HfO₂ to HfO₂, which should shift nothing, yet its vacuum step lies 0.26 ± 0.05 V from that of the stack with no layer, for an unknown cause. So the zero of these shifts is unsure by about that much, and those from the blank were mostly more negative than the measured ones.", "threshold_shift_of_all_cells_V": {"mean": -0.621, "standard_error": 0.069, "cells": 128, "mean_from_the_stack_with_no_layer": -0.356}, "r2SCAN": {"vacuum_step_hafnia_less_silica_eV": -1.331, "slab_gap_eV": 4.218, "highest_filled_state_shares": {"O": 0.83, "Si": 0.02, "Hf": 0.02, "Pm": 0.01, "Pb": 0.12}, "lowest_empty_state_shares": {"O": 0.39, "Si": 0.0, "Hf": 0.61, "Pm": 0.0, "Pb": 0.0}, "threshold_shift_V": -0.346, "largest_force_left_eV_per_angstrom": 0.138, "dopants": {"Pb": {"effective_coordination_number": 3.88, "oxygen_bond_angstrom": 2.461, "share_of_its_oxygens_on_Si": 0.44, "share_of_its_oxygens_on_Hf": 0.56}, "Pm": {"effective_coordination_number": 5.6, "oxygen_bond_angstrom": 2.361, "share_of_its_oxygens_on_Si": 0.39, "share_of_its_oxygens_on_Hf": 0.65}}, "Si_O_Si_bridges": 43, "oxygens_on_one_Si": 10, "O_O_bonds": 0}, "structure_from_the_learned_potentials": {"cell_angstrom": [10.5, 10.5, 30.0], "elements": "O O O O Si O O Si Si Si O O Si O O O O Si Si O O O O O Si Si O Si O O O O O Si Si Si O Si Si Si Si O O O O O O Si O O O O O O O O O O Si Si Si O O Si O O Si O O O Si O O O Hf O O Hf O O O Hf O O Hf O Hf Hf O O O O Hf Hf Hf O O O Hf Hf O O O O O O O Hf Hf Hf Hf O O Hf Hf O O O O Hf O O Hf Hf O Hf O Hf O O O Hf O O O O O O Hf O O O O O O Pm O Pm O O Pb Pm O Pm O Pm O Pm Pb O O O O", "tags": "0100101111100111011011101001101010000000011100100110101000010000011011102121121212222122211211122112222222111111122211111211211212121212222212111111111111111111111", "positions_angstrom": [[6.782, 2.084, 7.713], [8.462, 8.251, 11.299], [2.41, 1.189, 8.511], [6.141, 0.869, 5.474], [1.097, 6.727, 12.4], [6.708, 7.78, 6.742], [7.863, 7.568, 14.002], [10.418, 2.102, 11.162], [10.489, 5.141, 10.02], [9.178, 0.188, 14.995], [3.297, 4.256, 12.887], [4.824, 8.987, 5.595], [7.979, 6.825, 7.16], [4.176, 3.428, 9.991], [0.221, 0.725, 15.075], [5.436, 7.757, 12.037], [10.348, 5.186, 8.396], [2.355, 0.515, 9.977], [8.281, 7.139, 10.088], [9.706, 1.882, 8.116], [1.27, 1.202, 10.958], [9.013, 9.874, 13.556], [9.115, 5.82, 10.54], [5.014, 4.557, 7.911], [4.78, 2.068, 10.677], [10.426, 5.354, 6.78], [1.465, 5.712, 6.328], [2.249, 4.576, 14.086], [2.08, 9.445, 9.605], [2.702, 5.34, 8.606], [0.115, 3.59, 10.48], [10.083, 3.88, 6.224], [10.04, 2.268, 12.69], [9.359, 0.531, 8.95], [7.016, 2.098, 6.101], [4.957, 0.007, 6.202], [5.346, 5.989, 5.652], [6.513, 0.741, 8.57], [1.21, 9.049, 8.234], [5.143, 7.518, 6.262], [9.977, 2.309, 6.57], [6.788, 6.55, 10.116], [2.392, 7.539, 12.89], [0.971, 5.38, 13.385], [9.336, 6.486, 6.285], [7.905, 10.429, 8.589], [3.718, 0.846, 10.764], [2.366, 6.455, 7.479], [0.948, 1.643, 6.235], [5.202, 2.512, 12.184], [6.057, 1.344, 9.995], [7.331, 5.355, 7.349], [1.049, 6.105, 10.88], [8.602, 1.874, 5.761], [4.375, 6.056, 10.278], [1.222, 7.476, 8.024], [6.362, 3.542, 5.7], [3.753, 7.246, 7.125], [2.174, 0.802, 6.915], [5.63, 6.435, 11.212], [5.979, 4.816, 6.63], [10.334, 9.829, 8.509], [5.356, 10.391, 7.8], [4.13, 4.898, 9.227], [1.809, 9.721, 6.886], [10.374, 7.719, 12.917], [4.908, 3.883, 12.998], [3.577, 0.885, 6.094], [9.322, 1.114, 10.451], [3.827, 8.956, 14.972], [8.808, 8.318, 12.946], [8.545, 7.534, 8.48], [7.661, 5.543, 22.7], [9.444, 4.193, 20.773], [2.41, 6.662, 22.996], [1.442, 8.412, 16.717], [3.445, 6.164, 18.014], [9.412, 1.41, 22.998], [9.093, 6.867, 20.755], [7.659, 8.069, 22.508], [7.898, 3.969, 18.799], [4.16, 4.078, 24.096], [4.151, 2.822, 22.513], [5.91, 8.035, 24.459], [2.409, 1.413, 22.998], [5.413, 6.931, 16.224], [5.912, 6.661, 22.991], [4.159, 9.328, 24.094], [2.412, 5.228, 24.526], [0.691, 0.688, 17.978], [0.348, 9.286, 19.686], [0.657, 8.068, 22.51], [7.407, 7.95, 20.287], [0.719, 0.668, 20.028], [4.013, 9.618, 20.752], [5.913, 5.227, 24.52], [0.658, 2.819, 22.515], [4.593, 4.162, 19.406], [6.446, 0.243, 18.805], [5.911, 1.411, 22.996], [9.411, 2.783, 24.468], [2.407, 8.035, 24.466], [5.91, 10.475, 24.523], [2.411, 10.477, 24.524], [4.159, 0.296, 22.704], [7.659, 2.819, 22.512], [7.312, 6.66, 18.719], [9.044, 5.619, 19.195], [7.966, 2.654, 20.333], [0.96, 4.221, 20.757], [4.062, 6.039, 19.97], [1.883, 2.634, 19.953], [9.78, 7.045, 17.689], [0.66, 9.324, 24.095], [7.661, 9.323, 24.093], [9.411, 10.474, 24.524], [4.219, 0.27, 19.048], [8.05, 1.462, 18.596], [2.817, 3.018, 17.411], [8.198, 2.809, 17.008], [8.044, 9.24, 18.822], [7.661, 0.294, 22.706], [1.338, 1.948, 16.422], [3.857, 2.389, 18.974], [9.409, 8.032, 24.462], [10.333, 9.045, 17.82], [5.788, 6.722, 20.874], [7.662, 4.077, 24.093], [6.184, 1.692, 20.554], [9.409, 5.226, 24.522], [6.017, 9.503, 20.457], [0.661, 4.076, 24.099], [7.362, 4.376, 16.236], [5.909, 2.786, 24.464], [5.503, 2.067, 17.608], [0.661, 0.292, 22.705], [0.662, 5.541, 22.706], [2.409, 2.786, 24.47], [9.412, 6.66, 22.993], [4.152, 8.071, 22.51], [9.524, 1.425, 20.86], [4.159, 5.545, 22.705], [5.929, 9.716, 17.111], [2.794, 0.749, 15.737], [1.464, 3.399, 14.852], [1.37, 5.807, 17.038], [9.128, 9.549, 16.186], [1.774, 9.494, 14.381], [0.53, 5.05, 18.974], [8.182, 1.42, 15.384], [9.558, 3.788, 14.094], [3.853, 8.566, 17.314], [2.958, 5.537, 15.19], [7.507, 7.735, 16.54], [2.364, 5.717, 20.931], [4.606, 7.106, 13.979], [2.45, 0.384, 20.994], [5.126, 4.628, 16.743], [5.09, 0.958, 15.508], [5.21, 3.728, 14.552], [10.104, 3.199, 16.733], [3.53, 8.071, 19.714], [5.717, 5.164, 12.319]]}, "structure_after_r2SCAN": {"cell_angstrom": [10.5, 10.5, 30.0], "elements": "O O O O Si O O Si Si Si O O Si O O O O Si Si O O O O O Si Si O Si O O O O O Si Si Si O Si Si Si Si O O O O O O Si O O O O O O O O O O Si Si Si O O Si O O Si O O O Si O O O Hf O O Hf O O O Hf O O Hf O Hf Hf O O O O Hf Hf Hf O O O Hf Hf O O O O O O O Hf Hf Hf Hf O O Hf Hf O O O O Hf O O Hf Hf O Hf O Hf O O O Hf O O O O O O Hf O O O O O O Pm O Pm O O Pb Pm O Pm O Pm O Pm Pb O O O O", "tags": "0100101111100111011011101001101010000000011100100110101000010000011011102121121212222122211211122112222222111111122211111211211212121212222212111111111111111111111", "positions_angstrom": [[6.782, 2.084, 7.713], [8.476, 8.217, 11.138], [2.41, 1.189, 8.511], [6.141, 0.869, 5.474], [1.241, 6.863, 12.203], [6.708, 7.78, 6.742], [8.151, 7.377, 13.793], [10.45, 2.134, 11.172], [10.594, 5.128, 9.999], [9.194, 0.072, 14.683], [3.218, 4.09, 12.674], [4.824, 8.987, 5.595], [7.979, 6.825, 7.16], [4.157, 3.413, 9.955], [0.223, 0.638, 14.731], [5.658, 7.781, 11.868], [10.348, 5.186, 8.396], [2.347, 0.512, 9.978], [8.324, 7.028, 10.044], [9.706, 1.882, 8.116], [1.286, 1.191, 10.988], [8.927, 9.846, 13.238], [9.24, 5.796, 10.58], [5.014, 4.557, 7.911], [4.778, 2.054, 10.616], [10.426, 5.354, 6.78], [1.465, 5.712, 6.328], [2.334, 4.703, 13.874], [2.08, 9.439, 9.604], [2.702, 5.34, 8.606], [0.265, 3.582, 10.429], [10.083, 3.88, 6.224], [10.02, 2.433, 12.668], [9.359, 0.531, 8.95], [7.016, 2.098, 6.101], [4.957, 0.007, 6.202], [5.346, 5.989, 5.652], [6.513, 0.741, 8.57], [1.21, 9.049, 8.234], [5.143, 7.518, 6.262], [9.977, 2.309, 6.57], [6.894, 6.279, 10.093], [2.547, 7.683, 12.659], [1.092, 5.582, 13.25], [9.336, 6.486, 6.285], [7.905, 10.429, 8.589], [3.736, 0.822, 10.731], [2.366, 6.455, 7.479], [0.948, 1.643, 6.235], [5.274, 2.506, 12.088], [6.071, 1.338, 9.983], [7.331, 5.355, 7.349], [1.184, 6.155, 10.732], [8.602, 1.874, 5.761], [4.413, 6.066, 10.254], [1.222, 7.476, 8.024], [6.362, 3.542, 5.7], [3.753, 7.246, 7.125], [2.174, 0.802, 6.915], [5.707, 6.386, 11.158], [5.979, 4.816, 6.63], [10.334, 9.829, 8.509], [5.356, 10.391, 7.8], [4.13, 4.898, 9.227], [1.809, 9.721, 6.886], [10.55, 7.903, 12.651], [4.834, 3.835, 12.89], [3.577, 0.885, 6.094], [9.357, 1.142, 10.444], [3.968, 9.123, 14.809], [8.92, 8.285, 12.728], [8.545, 7.534, 8.48], [7.997, 5.277, 22.187], [9.755, 3.931, 20.232], [2.745, 6.396, 22.483], [1.685, 8.293, 16.345], [3.684, 6.059, 17.568], [9.747, 1.145, 22.484], [9.416, 6.577, 20.224], [7.995, 7.804, 21.994], [8.056, 3.751, 18.378], [4.495, 3.813, 23.583], [4.487, 2.556, 22.0], [6.245, 7.769, 23.946], [2.745, 1.148, 22.485], [5.61, 6.834, 15.781], [6.247, 6.395, 22.478], [4.494, 9.062, 23.581], [2.748, 4.962, 24.013], [0.927, 0.565, 17.513], [0.735, 9.118, 19.248], [0.992, 7.803, 21.997], [7.745, 7.694, 19.797], [1.051, 0.504, 19.536], [4.372, 9.438, 20.256], [6.248, 4.961, 24.007], [0.993, 2.554, 22.002], [4.879, 4.011, 18.781], [6.768, -0.005, 18.3], [6.246, 1.145, 22.483], [9.746, 2.518, 23.955], [2.743, 7.77, 23.953], [6.245, 10.209, 24.01], [2.746, 10.211, 24.011], [4.495, 0.03, 22.191], [7.995, 2.553, 21.999], [7.599, 6.44, 18.22], [9.314, 5.339, 18.652], [8.257, 2.403, 19.856], [1.256, 4.019, 20.211], [4.37, 5.842, 19.493], [2.225, 2.46, 19.455], [10.035, 6.84, 17.197], [0.995, 9.058, 23.582], [7.996, 9.058, 23.58], [9.746, 10.208, 24.011], [4.544, 0.013, 18.491], [8.365, 1.216, 18.171], [3.167, 2.604, 16.925], [8.053, 2.579, 16.593], [8.503, 8.99, 18.393], [7.996, 0.028, 22.193], [1.375, 1.923, 15.961], [4.183, 2.163, 18.5], [9.745, 7.766, 23.949], [10.478, 8.877, 17.466], [6.121, 6.468, 20.378], [7.997, 3.811, 23.58], [6.447, 1.449, 20.112], [9.744, 4.96, 24.009], [6.361, 9.26, 19.949], [0.996, 3.81, 23.586], [7.432, 4.262, 15.785], [6.244, 2.521, 23.951], [5.931, 1.858, 17.173], [0.996, 0.027, 22.192], [0.998, 5.275, 22.193], [2.744, 2.52, 23.956], [9.747, 6.394, 22.48], [4.487, 7.805, 21.997], [9.842, 1.184, 20.372], [4.494, 5.279, 22.192], [6.317, 9.31, 16.776], [2.71, 0.976, 14.81], [1.538, 3.789, 14.927], [1.626, 5.88, 16.614], [9.315, 9.349, 15.787], [1.817, 9.443, 14.235], [0.823, 4.793, 18.405], [8.063, 1.148, 15.086], [9.477, 4.062, 14.015], [4.208, 8.377, 16.96], [3.253, 5.677, 14.794], [7.748, 7.553, 16.135], [2.681, 5.489, 20.424], [4.653, 7.324, 13.742], [2.821, 0.234, 20.465], [5.244, 4.629, 16.349], [5.013, 1.012, 14.905], [5.054, 3.468, 14.424], [9.988, 2.909, 16.158], [3.861, 7.871, 19.283], [5.614, 5.2, 12.373]]}, "notes_on_the_results": {"known_limit": "Where our DFT code holds a lanthanide's 4f shell in the core, it uses pslibrary's PAW files with an added f projector. That projector was set by agreement with VASP, so a repeat in VASP isn't wholly independent. "}, "run_times": ["melt and quench of 2 cells with the learned potential PET-MAD, 64 runs (163 atoms): 2,333 to 4,987 s each on 4 vCPUs (AMD EPYC, Intel Xeon).", "r²SCAN relaxation in our DFT code, 128 runs (163 atoms): 156 to 1,598 s each on 16 vCPUs (AMD EPYC, Intel Xeon).", "HSE06 single point in our DFT code, 4 runs (163 atoms): 1,265 to 1,348 s each on 16 vCPUs (AMD EPYC, Intel Xeon)."]}